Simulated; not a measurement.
{"formula": "RbLiInF5", "space_group": "C2/c", "property": "band gap", "method": {"name": "HSE06, without phonons or spin–orbit coupling, but for the values that name the coupling", "program": "dft"}, "notes": ["Coordinates of k are in the reciprocal axes of the conventional cell."], "structure": {"cell": {"a": 7.319, "b": 9.857, "c": 7.969, "beta": 114.03}, "sites": [["Rb", "4e", 0, 0.3382, 0.25], ["Li", "4e", 0, 0.6917, 0.25], ["In", "4a", 0, 0, 0], ["F", "4e", 0, 0.0635, 0.25], ["F", "8f", 0.0875, 0.1938, 0.6044], ["F", "8f", 0.2074, 0.4296, 0.9031]], "relaxed_in": "r²SCAN", "starting_structure": "a calculated one from the Alexandria database"}, "values": {"band_gap_eV": 7.38, "gap_type": "direct", "valence_top_at": "Γ", "conduction_bottom_at": "Γ", "least_direct_gap_eV": 7.38, "band_gap_with_spin_orbit_eV": 7.38}, "ground_state": {"method": "r²SCAN", "program": "dft", "energy_above_hull_meV_per_atom": 25, "band_gap_eV": 6.01, "magnetic_order": "none"}, "notes_on_the_results": {"notes": ["The valence bands are as high at the zone-boundary point k = (0.5, 0.5, 0), to within 0.01 eV.", "Spin–orbit coupling doesn't change the gap in r²SCAN on this structure, and so is taken not to change HSE06's."], "on_the_method": {"known_error": "In our tests on 19 halides to which it gave over 6 eV, HSE06 was 2 eV narrower than the measured gap on average."}}, "run_times": {"this_property": ["HSE06 single point with band energies (16 atoms, 3×3×3 k-mesh, bands at 7 k-points): 10 s on 16 vCPUs (AMD EPYC).", "r²SCAN+SOC single point with band energies (16 atoms, 45 k-points, with a search for the band edges over many further k-points): 22 s on 16 vCPUs (Intel Xeon).", "Together these used 8.5 vCPU-minutes.", "Of these, the runs added for a study of the band edges with spin–orbit coupling (methods run: r²SCAN+SOC) used 5.9 vCPU-minutes.", "A calculation may also rest on runs that weren't added for it."]}}